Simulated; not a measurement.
{"formula": "Sr2MgPd3Zn4", "space_group": "P-4m2", "property": "relaxed structure and formation energy", "method": {"name": "r²SCAN", "program": "dft", "known_error": "On alloys and other crystals with few anions or none in our tests, it missed measured formation enthalpies by 0.05 eV per atom and volumes by 1.5% on average. Its competing phases and elements may have used any of our builds. Put on one zero, their energies agreed within 0.13 meV per atom in nine of ten, but about one magnetic run in fifty ended in another state."}, "notes": ["A learned potential took the relaxation's first steps, and DFT finished it. No distortion of lower symmetry was looked for, except any that an order of spins or orbitals brings, so the crystal may be unstable against one.", "The hull is built from a list of measured and predicted phases of these elements, in the same method. Most of those were relaxed by a learned potential and then loosely by DFT, which in a few left the potential's cell as it was.", "In our tests the cohesive energies of 22 transition metals missed by 0.4 eV per atom on average, and a compound carries its elements' errors in proportion.", "The states at the Fermi level are averaged over about 0.1 eV.", "A label such as Pd1 counts that element's sites, in the structure's order.", "Our list of phases has no other structure of this formula, so none was compared."], "structure": {"cell": {"a": 4.262, "c": 11.233}, "sites": [["Sr", "2g", 0, 0.5, 0.264], ["Mg", "1a", 0, 0, 0], ["Pd", "1b", 0.5, 0.5, 0], ["Pd", "2g", 0, 0.5, 0.6276], ["Zn", "1c", 0.5, 0.5, 0.5], ["Zn", "1d", 0, 0, 0.5], ["Zn", "2g", 0, 0.5, 0.856]], "relaxed_in": "r²SCAN", "before_relaxation": {"source": "a calculated one from the Alexandria database", "space_group": "P-4m2", "cell": {"a": 4.346, "c": 11.141}, "sites": [["Sr", "2g", 0, 0.5, 0.2637], ["Mg", "1a", 0, 0, 0], ["Pd", "1b", 0.5, 0.5, 0], ["Pd", "2g", 0, 0.5, 0.6279], ["Zn", "1c", 0.5, 0.5, 0.5], ["Zn", "1d", 0, 0, 0.5], ["Zn", "2g", 0, 0.5, 0.8579]]}}, "values": {"formation_energy_eV_per_atom": -0.48, "energy_above_hull_meV_per_atom": 56, "cohesive_energy_eV_per_atom": 2.83, "band_gap_eV": 0.0, "states_at_fermi_level_per_eV_per_atom": 0.43, "unenhanced_sommerfeld_coefficient_mJ_per_K2_per_mol_of_atoms": 1.02, "density_g_per_cm3": 6.35, "volume_Å3_per_atom": 20.4, "magnetic_order": "none", "dimensions_of_bonding": 3, "is_polar": false, "nearest_neighbours_Å": {"Pd–Zn": 2.57, "Mg–Zn": 2.67, "Sr–Pd": 3.25}, "neighbours": {"Sr": "6 Pd (4 at 3.25 and 2 at 3.65 Å), 8 Zn (4 at 3.30 and 4 at 3.40 Å) and 2 Mg at 3.65 Å", "Mg": "4 Zn at 2.67 Å, 4 Pd at 3.01 Å and 4 Sr at 3.65 Å [distorted cuboctahedron]", "Pd1": "4 Zn at 2.67 Å, 4 Mg at 3.01 Å and 4 Sr at 3.65 Å [distorted cuboctahedron]", "Pd2": "5 Zn at 2.57 Å and 4 Sr at 3.25 Å", "Zn1 and Zn2": "4 Pd at 2.57 Å, 4 Zn at 3.01 Å and 4 Sr at 3.40 Å [distorted cuboctahedron]", "Zn3": "3 Pd (1 at 2.57 and 2 at 2.67 Å), 2 Mg at 2.67 Å and 4 Sr at 3.30 Å"}, "lowest_mixture_of_other_formulas": [{"formula": "SrPdZn", "space_group": "P6_3/mmc", "share_of_atoms": 0.4, "formation_energy_eV_per_atom": -0.573, "structure_is_from": "Alexandria"}, {"formula": "MgPd", "space_group": "Pm-3m", "share_of_atoms": 0.2, "formation_energy_eV_per_atom": -0.717, "structure_is_from": "the Materials Project"}, {"formula": "SrZn5", "space_group": "Pnma", "share_of_atoms": 0.2, "formation_energy_eV_per_atom": -0.26, "structure_is_from": "the Materials Project"}, {"formula": "SrPd2Zn3", "space_group": "P6/mmm", "share_of_atoms": 0.2, "formation_energy_eV_per_atom": -0.558, "structure_is_from": "OQMD"}], "energy_above_that_mixture_meV_per_atom": 56}, "notes_on_the_results": {"notes": ["The formation energy is relative to fcc Sr (ferromagnetic in r²SCAN, unlike the real metal; the moments lower that metal by about 8 meV per Sr atom), hcp Mg, fcc Pd (ferromagnetic in r²SCAN, unlike the real metal; the moments lower that metal by about 10 meV per Pd atom) and hcp Zn.", "No lower state came from starting with parallel spins."]}, "run_times": {"relaxation_and_ground_state": ["The learned potential PET-MAD, first guess at the structure, which DFT may not use (10 atoms): 19 s on 4 vCPUs (AMD EPYC).", "r²SCAN single point, 5 runs (10 atoms): from 13 s (144 k-points, light settings) to 29 s (432 k-points) on 4 vCPUs (AMD EPYC), summing to 1.7 min.", "r²SCAN relaxation, 2 runs (10 atoms, 5 steps): 7 s (196 k-points) and 20 s (432 k-points) on 16 vCPUs (AMD EPYC).", "r²SCAN single point with band energies (10 atoms, 256 k-points, bands at 121 k-points): 20 s on 16 vCPUs (AMD EPYC).", "Together these used 21 vCPU-minutes."]}}